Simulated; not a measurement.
{"formula": "Cs3AcBi2Se6", "space_group": "C2/m", "property": "Bader charges", "method": {"name": "r²SCAN+rVV10, with Bader's analysis of the density", "program": "our DFT code", "known_error": "In our tests on over 100 crystals, our DFT code's and VASP's mean charges of an element differed by 0.01 e in the median, and by about 0.3 e at most, in perchlorates, where our DFT code's match a calculation with all the electrons."}, "notes": ["A Bader charge is not an oxidation state: in a salt it's usually smaller, and in an alloy it also counts how the atoms share the space.", "Our own script averages the atoms' charges, and gives any maximum of the density on a bond between two like atoms of a non-metal or metalloid to those atoms.", "The values leave out spin–orbit coupling.", "The remaining notes are on the crystal's structure and ground state.", "Without spin–orbit coupling, the gap in r²SCAN+rVV10 of a compound of Pb, Bi or Po can be far wider than the real one, as it is in PbTe and Bi₂Te₃.", "With spin–orbit coupling a gap in r²SCAN+rVV10 is usually too narrow, so it needn't be nearer the real one than the gap without."], "structure": {"cell": {"a": 7.623, "b": 13.203, "c": 8.738, "beta": 106.94}, "sites": [["Cs", "2a", 0, 0, 0], ["Cs", "4g", 0, 0.3359, 0], ["Bi", "4h", 0, 0.1668, 0.5], ["Ac", "2d", 0, 0.5, 0.5], ["Se", "4i", 0.2185, 0, 0.6949], ["Se", "8j", 0.2389, 0.3268, 0.6964]], "relaxed_in": "r²SCAN+rVV10", "starting_structure": "a calculated one from the Alexandria database"}, "values": {"mean_charges_e": {"Cs": 0.77, "Bi": 1.19, "Ac": 2.0, "Se": -1.11}, "mean_basin_volumes_Å3": {"Cs": 38.6, "Bi": 24.6, "Ac": 26.2, "Se": 38.2}}, "ground_state": {"method": "r²SCAN+rVV10", "program": "our DFT code", "energy_above_hull_meV_per_atom": 3, "magnetic_order": "none"}, "run_times": {"this_property": ["Our DFT code, r²SCAN+rVV10 single point with Bader charges (12 atoms, 100 k-points): 21 s on 16 vCPUs (AMD EPYC)."]}}